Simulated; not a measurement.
{"formula": "CsLiFe2Cl8", "space_group": "C2/m", "property": "refractive index and optical absorption", "method": {"name": "r²SCAN+U+rVV10 by independent particles, moved to HSE06's gap, without excitons, local fields, phonons or spin–orbit coupling", "program": "dft", "known_error": "We have no test on magnets, and in our tests on 54 other crystals with direct gaps over 1.2 eV, it missed the refractive index measured below the gap by 3% on average."}, "notes": ["In a magnet one shift for all transitions is crude, and those within an ion's own shell, which colour many such crystals, are missing.", "The onsets share the error of HSE06's gap. In our tests on 44 magnetic insulators of 3d metals, HSE06 missed the measured gap, mostly an edge of absorption, by 0.7 eV on average, and was usually too wide.", "The remaining notes are on the crystal's structure and ground state.", "In our tests on five chlorides and bromides, the gap in r²SCAN with a U was up to 1.5 eV too narrow.", "r²SCAN+U+rVV10 can choose the wrong magnetic order, or give one to a crystal that really has none."], "values": {"refractive_index_at_long_wavelengths": 1.75, "electronic_permittivity": 3.07, "refractive_index_at_589_nm": 1.81, "refractive_index_at_589_nm_by_polarisation": {"at 33° from a": 1.8, "at 27° from b": 1.81, "at 32° from c": 1.83}, "birefringence_at_long_wavelengths": 0.019, "birefringence_at_589_nm": 0.022, "abbe_number": 16, "onset_of_direct_absorption_at_1_per_μm_eV": 3.62, "onset_above_band_gap_eV": 0.09, "onset_of_direct_absorption_at_10_per_μm_eV": 3.84, "direct_absorption_at_589_nm_per_μm": 0, "efficiency_of_an_ideal_solar_cell_0.5_μm_thick_by_direct_absorption_percent": 0.8}, "structure": {"cell": {"a": 10.181, "b": 7.153, "c": 9.5, "beta": 102.24}, "sites": [["Cs", "2a", 0, 0, 0], ["Li", "2c", 0, 0, 0.5], ["Fe", "4i", 0.4033, 0, 0.7005], ["Cl", "4i", 0.2454, 0, 0.5035], ["Cl", "4i", 0.3281, 0, 0.9022], ["Cl", "8j", 0.0354, 0.2525, 0.701]], "relaxed_in": "r²SCAN+U+rVV10 (U = 2.5 eV on Fe)", "starting_structure": "a calculated one from the Alexandria database"}, "ground_state": {"method": "r²SCAN+U+rVV10", "program": "dft", "energy_above_hull_meV_per_atom": 33, "magnetic_order": "antiferromagnetic"}, "notes_on_the_results": {"notes": ["Every transition is moved up by 0.91 eV, which makes the least direct gap 3.59 eV, as in HSE06. The band gap in HSE06 is 3.54 eV, and without phonons nothing is absorbed between the two.", "The transition across r²SCAN+U+rVV10's least direct gap is weak: its Kane energy 2|p|²/m is 0.02 eV, as a mean over polarisations. That is summed over the 2 transitions within about 0.03 eV of the lowest. No transition at that point up to 3.0 eV higher has a mean Kane energy of 1 eV.", "Some polarisation reaches 1 per μm at 3.61 eV, and at 3.72 eV all of them do, a spread of 0.11 eV. The first polarisation lies at 49° from a and the last at 26° from c, 88° apart.", "Up to 11 eV, the mean ε₂, smoothed by 0.1 eV, has peaks of 3.4 at 4.1 eV, 1.5 at 6.1 eV and 2.7 at 7.0 eV."]}, "run_times": {"this_property": ["HSE06 single point with band energies (24 atoms, 12 k-points, bands at 5 k-points, spin-polarised): 51 s on 32 vCPUs (Intel Xeon).", "r²SCAN+U+rVV10 single point with independent-particle optics (24 atoms, 64 k-points, 32-point k-mesh for the optics, 240 bands, k·p interpolation between the k-points, spin-polarised): 2.4 min on 16 vCPUs (Intel Xeon).", "r²SCAN+U+rVV10 single point with independent-particle optics (24 atoms, 64 k-points, 1 k-point for the optics, 71 empty bands, spin-polarised): 91 s on 16 vCPUs (Intel Xeon).", "Together these used 90 vCPU-minutes."]}}